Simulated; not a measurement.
{"formula": "Ca3WO6", "space_group": "P2_1/c", "property": "surface energy and band edges", "of": {"face": "(1 0 -1)", "termination": "O, with O at 0.27 Å, O at 0.55 Å and Ca at 1.10 Å beneath it as cut"}, "method": {"name": "r²SCAN on a slab, with HSE06 for the band edges that are marked so", "program": "dft", "known_error": "In our tests on ten faces, ionisation energies were on average 0.4 eV off in HSE06 and 0.8 in r²SCAN, and up to 1.1 and 1.7 too low (MgO), and seven faces' affinities 0.3 and 0.4 eV off on average, and up to 0.9 and 1.2; the surface energy is untested."}, "notes": ["The band edges are the crystal's own, and leave out the face's states in the gap.", "The cut breaks 17.2 Ca–O (2.31 to 2.70 Å) and 4.3 W–O (1.92 Å) bonds per nm², for the two new faces together.", "The slab is bare and stoichiometric. A learned potential (PET-OMat) chose its cut and starting positions, from which r²SCAN relaxed it, with its middle held. A reconstruction may have been missed.", "The values leave out spin–orbit coupling.", "The remaining notes are on the crystal's structure and ground state.", "A real form can lie above another if it is made at high pressure or temperature. DFT can also misrank two forms, as r²SCAN puts rutile above anatase, and hcp Co above bcc.", "In a wide-gap oxide of Ti, V, Nb, Ta, Mo or W, the gap in r²SCAN is typically 0 to 15% below the measured edge of absorption, by our tests."], "caution": "The crystal's structure or ground state is in some doubt; see the notes after the results.", "values": {"surface_energy_J_per_m2": 1.19, "ionisation_energy_eV": 6.52, "electron_affinity_eV": 2.88, "ionisation_energy_hse06_eV": 7.28, "electron_affinity_hse06_eV": 2.57, "gap_at_face_eV": 2.6, "filled_surface_states_above_valence_top_eV": 1.03, "tensile_surface_stress_averaged_over_directions_N_per_m": 2.6, "outer_atoms_move_out_from_slab_middle_A": {"O": -0.27}}, "structure": {"cell": {"a": 5.527, "b": 5.814, "c": 9.692, "beta": 124.47}, "sites": [["Ca", "2a", 0, 0, 0], ["Ca", "4e", 0.2265, 0.0585, 0.7431], ["W", "2d", 0.5, 0, 0.5], ["O", "4e", 0.1658, 0.1754, 0.4497], ["O", "4e", 0.2609, 0.7251, 0.4279], ["O", "4e", 0.3911, 0.0546, 0.2753]], "relaxed_in": "r²SCAN", "starting_structure": "a measured one from the Crystallography Open Database", "slab": {"atoms": 60, "thickness_A": 16.6, "surface_cell": {"a": 5.81, "b": 7.99, "gamma": 90.0}}}, "ground_state": {"method": "r²SCAN", "program": "dft", "energy_above_hull_meV_per_atom": 8, "magnetic_order": "none"}, "notes_on_the_results": {"notes": ["The remaining notes are on the crystal's structure and ground state.", "The crystal lies 8 meV per atom above another structure of this formula, one from the Materials Project in space group R-3."]}, "run_times": {"this_property": ["The learned potential PET-OMat, first guess at the structure, which DFT may not use (20 atoms): 11 s on 4 vCPUs (Intel Xeon).", "The learned potential PET-OMat, screening and relaxations of candidate slabs, 3 runs (at most 128 atoms): from 2.0 min (1 face) to 12 min (14 faces) on 16 vCPUs (AMD EPYC), summing to 17 min.", "r²SCAN relaxation in a fixed cell, 6 runs (9 k-points, cell with vacuum): from 88 s (40 atoms, 6 steps) to 5.8 min (60 atoms, 10 steps) on 16 vCPUs (AMD EPYC), summing to 21 min.", "r²SCAN single point, 8 runs (cell with vacuum): from 17 s (40 atoms, 9 k-points) to 65 s (60 atoms, 16 k-points) on 16 vCPUs (AMD EPYC), summing to 5.4 min.", "r²SCAN single point, 5 runs: from 15 s (20 atoms, 60 k-points) to 61 s (40 atoms, 6 k-points, cell with vacuum) on 4 vCPUs (AMD EPYC), summing to 2.8 min.", "r²SCAN single point with band energies, 3 runs (60 atoms, cell with vacuum): from 2.6 min (12 k-points, bands at 22 k-points) to 3.4 min (12 k-points, bands at 29 k-points) on 16 vCPUs (AMD EPYC), summing to 8.9 min.", "r²SCAN single point with band energies, 2 runs (20 atoms, bands at 1 k-point): 11 s (24 k-points) and 13 s (36 k-points) on 4 vCPUs (AMD EPYC).", "HSE06 single point with band energies (20 atoms, 24 k-points, bands at 3 k-points): 49 s on 16 vCPUs (AMD EPYC).", "HSE06 single point, 3 runs (40 atoms, cell with vacuum): from 6.0 min to 7.7 min (both of those: 6 k-points) on 16 vCPUs (AMD EPYC), summing to 21 min.", "Together these used 20 vCPU-hours.", "These runs were for 3 cuts of its faces together."]}}